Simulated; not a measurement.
{"formula": "Ca2ScMoO6", "space_group": "P2_1/c", "property": "a calculation that gave no result", "of": {"calculation": "magnetocrystalline anisotropy", "settings": {"functional": "r2SCAN", "self-consistent": false}}, "method": {"name": "magnetocrystalline anisotropy, for the crystal as relaxed in r²SCAN+U (U = 2.7 eV on Mo)", "program": "dft"}, "notes": ["The remaining notes are on the crystal's structure and ground state.", "The gap in r²SCAN+U may be too narrow, but a U on Mo or W can also open a gap in a crystal that is really a metal.", "r²SCAN+U can choose the wrong magnetic order, or give one to a crystal that really has none.", "A U can give moments to a compound with one d electron that really has none, as it does the metal SrVO₃, and VO₂, whose ions really pair."], "caution": "The crystal's structure or ground state is in some doubt; see the notes after the results.", "structure": {"cell": {"a": 5.444, "b": 5.632, "c": 9.607, "beta": 125.09}, "sites": [["Ca", "4e", 0.2431, 0.0535, 0.7518], ["Sc", "2a", 0, 0, 0], ["Mo", "2d", 0.5, 0, 0.5], ["O", "4e", 0.1685, 0.1877, 0.455], ["O", "4e", 0.2554, 0.7047, 0.4485], ["O", "4e", 0.3497, 0.0333, 0.2554]], "relaxed_in": "r²SCAN+U (U = 2.7 eV on Mo)", "starting_structure": "a calculated one from the Alexandria database"}, "ground_state": {"method": "r²SCAN+U", "program": "dft", "energy_above_hull_meV_per_atom": 0, "magnetic_order": "ferromagnetic", "kind_of_order_is_decided_in_this_method": false}, "notes_on_the_results": {"notes": ["The anisotropy is not settled, since r²SCAN loses the gap that the crystal has in its ground state; and since the spins' response to spin–orbit coupling could not be solved in second variation. The finest k-mesh has 160 points, with a smearing of 0.1 eV.", "The remaining notes are on the crystal's structure and ground state.", "The magnetic order is undecided, since the lowest states are too close to rank with confidence.", "The gap depends on the order: in r²SCAN+U and on the same k-points, another state, with opposed spins and no net moment, has a gap that is 0.37 eV wider."]}, "run_times": {"this_calculation": ["r²SCAN single point with force-theorem magnetic anisotropy, stopped by an error (20 atoms, 75 k-points, spin-polarised): 39 s on 16 vCPUs (AMD EPYC).", "r²SCAN single point, 2 runs (20 atoms, spin-polarised): 23 s (75 k-points) and 40 s (160 k-points) on 16 vCPUs (AMD EPYC).", "pymatgen, Ewald sums of magnetic dipoles: 1 s on 4 vCPUs (Intel Xeon).", "Together these used 27 vCPU-minutes."]}}